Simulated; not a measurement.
{"formula": "Rh4Ge3Sb", "space_group": "Pm", "property": "orbital make-up of the electronic states", "method": {"name": "r²SCAN, with Löwdin's projections of the states", "program": "our DFT code", "known_error": "In our tests on 61 crystals, our DFT code and VASP agreed within 0.05 eV on a centre and 1 point on a share nine times in ten, but another choice of orbitals often changes a share by 10 to 60% of itself, and typically moves a centre by 0.1 eV, or by 0.3 for an early metal's d and 0.7 for a metal's p."}, "notes": ["Our DFT code projects the states on free atoms' orbitals, made orthogonal by Löwdin's method, and our own script averages over energy, so counts and shares are approximate.", "A shell's centre is the mean energy of the middle 80% of its filled states, over all its element's atoms, and its marks are the means around their 10% and 90% points. Its count includes its share of the bonds, so a formally empty shell has one too.", "Energies are from the Fermi level, and states are counted down to −12 eV, or −17 for Ge 4s, Ge 4p, Sb 5s and Sb 5p. A shell may have gaps between its marks, so its centre is a mean and needn't be a level. Weight in a distant band can pull a mark far out, and the centre too.", "Densities of states are of both spins, and are converged to about 5%, except beside narrow peaks and in dips. Those at the Fermi level are averaged over about 0.1 eV, so beside a steep edge they take in its tail.", "The rest of the states lies in shells that aren't named, such as most elements' outer s, or in no orbital, as between the atoms. Most metals' empty p shells aren't projected on, so their neighbours' counts and shares take in part of that weight.", "These states are calculated without spin–orbit coupling, which would split Sb 5p."], "structure": {"cell": {"a": 5.671, "b": 3.524, "c": 6.433, "beta": 90.13}, "sites": [["Rh", "1a", 0, 0, 0], ["Rh", "1a", 0.4876, 0, 0.891], ["Rh", "1b", -0.0043, 0.5, 0.421], ["Rh", "1b", 0.4903, 0.5, 0.5028], ["Ge", "1a", 0.2875, 0, 0.2891], ["Ge", "1a", 0.8011, 0, 0.6318], ["Ge", "1b", 0.1829, 0.5, 0.7778], ["Sb", "1b", 0.68, 0.5, 0.1292]], "relaxed_in": "r²SCAN", "starting_structure": "a calculated one from the Open Quantum Materials Database"}, "values": {"filled_shells": {"Rh 4d": {"electrons_per_atom": 8.4, "centre_eV": -2.67, "lower_mark_eV": -5.0, "upper_mark_eV": -0.9}, "Ge 4s": {"electrons_per_atom": 1.4, "centre_eV": -8.88, "lower_mark_eV": -10.8, "upper_mark_eV": -4.2}, "Ge 4p": {"electrons_per_atom": 2.6, "centre_eV": -3.6, "lower_mark_eV": -6.8, "upper_mark_eV": -0.9}, "Sb 5s": {"electrons_per_atom": 1.5, "centre_eV": -10.16, "lower_mark_eV": -11.9, "upper_mark_eV": -5.0}, "Sb 5p": {"electrons_per_atom": 3.1, "centre_eV": -4.15, "lower_mark_eV": -7.0, "upper_mark_eV": -1.1}}, "states_at_the_fermi_level_per_eV_per_atom": 0.3, "mean_states_per_eV_per_atom_in_ranges_from_the_fermi_level": {"−1.5 to 0 eV": 0.84, "−0.3 to 0 eV": 0.43, "0 to 0.3 eV": 0.21, "0 to 1.5 eV": 0.28}, "shares_at_the_fermi_level_percent": {"Rh 4d": 53, "Ge 4p": 27, "Sb 5p": 9, "Ge 4s": 4, "Sb 5s": 1, "the rest": 5}, "states_at_the_fermi_level_per_eV_per_atom_of_its_element": {"Rh 4d": 0.33, "Ge 4s": 0.032, "Ge 4p": 0.22, "Sb 5s": 0.027, "Sb 5p": 0.23}}, "ground_state": {"method": "r²SCAN", "program": "our DFT code", "energy_above_hull_meV_per_atom": 22, "magnetic_order": "none"}, "notes_on_the_results": {"notes": ["Within 1.5 eV of the Fermi level the density of states, per eV and atom and averaged over about 0.1 eV, is highest (1.36) at −1.25 eV. Within 1.5 eV of the Fermi level it is lowest (0.16) at +0.40 eV.", "The remaining notes are on the crystal's structure and ground state.", "The crystal lies 22 meV per atom above another structure of this formula, one from our own calculations in space group Pmc2_1."]}, "run_times": {"this_property": ["Our DFT code, r²SCAN single point with density of states (8 atoms, 360 k-points, 2,280-point k-mesh for the density of states): 65 s on 16 vCPUs (AMD EPYC)."]}}